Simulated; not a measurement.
{"formula": "IrTe2", "space_group": "P-1", "property": "electric field gradients and quadrupole couplings", "method": {"name": "r²SCAN+rVV10", "program": "dft", "known_error": "These runs use's own PAW data, which differ from the ground state's."}, "notes": ["The gradients are for atoms at rest. Vzz is the tensor's principal value of largest size. A coupling is the size of eQVzz/h, for the isotope's tabulated quadrupole moment Q (Stone, IAEA, INDC(NDS)-0833, 2021). A site's number counts its element's sites in the structure's order.", "Spin–orbit coupling is left out, which can move the gradients at and beside Ir and Te. In our tests it moved some heavy elements' by next to nothing, and Bi's in Bi₂Se₃ by over half.", "The remaining notes are on the crystal's structure and ground state.", "A real form can lie above another if it is made at high pressure or temperature. DFT can also misrank two forms, as r²SCAN puts rutile above anatase, and hcp Co above bcc."], "caution": "Some of these results are doubtful; see the notes after them.", "values": {"sites": {"Ir1": {"Vzz_1e21_V_per_m2": 7.36, "asymmetry": 0.61, "Vzz_axis": "at 72° to its shortest bond (to Te)", "isotope": "191Ir", "quadrupole_coupling_size_MHz": 145, "highest_NQR_line_MHz": 77.0}, "Ir2": {"Vzz_1e21_V_per_m2": -15.7, "asymmetry": 0.4, "Vzz_axis": "towards a neighbouring Te", "isotope": "191Ir", "quadrupole_coupling_size_MHz": 310, "highest_NQR_line_MHz": 159}, "Ir3": {"Vzz_1e21_V_per_m2": 9.33, "asymmetry": 0.44, "Vzz_axis": "at 63° to its shortest bond (to Te)", "isotope": "191Ir", "quadrupole_coupling_size_MHz": 184, "highest_NQR_line_MHz": 95.0}, "Te1": {"Vzz_1e21_V_per_m2": 4.28, "asymmetry": 0.88}, "Te2": {"Vzz_1e21_V_per_m2": 17.3, "asymmetry": 0.13}, "Te3": {"Vzz_1e21_V_per_m2": 24.8, "asymmetry": 0.09}, "Te4": {"Vzz_1e21_V_per_m2": -6.45, "asymmetry": 0.14}, "Te5": {"Vzz_1e21_V_per_m2": 14.5, "asymmetry": 0.43}}}, "structure": {"cell": {"a": 3.971, "b": 6.71, "c": 14.524, "alpha": 97.97, "beta": 92.49, "gamma": 106.97}, "sites": [["Ir", "1a", 0, 0, 0], ["Ir", "2i", 0.1409, 0.4299, 0.5885], ["Ir", "2i", 0.4262, 0.7881, 0.2036], ["Te", "2i", 0.0528, 0.0542, 0.1841], ["Te", "2i", 0.2009, 0.4761, 0.7766], ["Te", "2i", 0.218, 0.3027, 0.4117], ["Te", "2i", 0.3693, 0.7314, 0.0179], ["Te", "2i", 0.4815, 0.8397, 0.3872]], "relaxed_in": "r²SCAN+rVV10", "starting_structure": "a calculated one from the Materials Project"}, "ground_state": {"method": "r²SCAN+rVV10", "program": "dft", "energy_above_hull_meV_per_atom": 32, "magnetic_order": "none"}, "notes_on_the_results": {"notes": ["At Ir1, a coarser mesh of k-points changes the gradient by 6%.", "By Löwdin's projections in the DFT code, Ir1's d orbitals hold 8.15 electrons, and dxy + dx²−y² − (dxz + dyz)/2 − dz² is +0.02, with z along the axis of Vzz; Ir2's d orbitals hold 8.10 electrons, and dxy + dx²−y² − (dxz + dyz)/2 − dz² is −0.11, with z along the axis of Vzz; Ir3's d orbitals hold 8.14 electrons, and dxy + dx²−y² − (dxz + dyz)/2 − dz² is −0.02, with z along the axis of Vzz. These counts move charge from anions to cations, so they compare only between sites with like neighbours, and to about 0.03 electron. A positive imbalance makes Vzz more positive, but uneven p orbitals, which aren't counted, often outweigh it.", "The gradient at Ir1, Ir2 and Ir3 is less sure than the known error says.", "At Te1, Te2, Te3, Te4 and Te5, a coarser mesh of k-points may change the gradient by up to a quarter, or by 0.04 × 10²¹ V/m² where it is small.", "Where the asymmetry is near 1, Vzz's sign and axis say little.", "The remaining notes are on the crystal's structure and ground state.", "The crystal lies 32 meV per atom above another structure of this formula, one from the Materials Project in space group C2/m."]}, "run_times": {"this_property": ["r²SCAN+rVV10 single point with electric field gradients (15 atoms, 624 k-points): 4.1 min on 16 vCPUs (Intel Xeon).", "r²SCAN+rVV10 single point with electric field gradients on a coarser k-mesh as a check (15 atoms, 280 k-points): 1.8 min on 16 vCPUs (Intel Xeon).", "r²SCAN+rVV10 single point (15 atoms, 280 k-points): 59 s on 16 vCPUs (AMD EPYC).", "Together these used 1.8 vCPU-hours."]}}